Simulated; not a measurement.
{"guest": "F", "face": "Co(0001)", "about": "F on the face and between the atoms under it. That bears on whether it gathers at the face of a growing film of Co, or is buried in it.", "coverage": "1 F atom in the cell, or 2.1 on each nm²", "method": "Plane-wave PAW DFT in VASP 6.6.1, with its usual datasets at 450 eV. rev-vdW-DF2 made the structures, from the proposals of the learned potential PET-MAD. RPBE, BEEF-vdW and r²SCAN+rVV10 are single points on those, with all lengths scaled to each one's own lattice. The face is an ideal one, in a small cell with no other defect, and energies are electronic unless they say otherwise. The slab is Co54, 10.0 Å thick with its lowest 18 atoms held, in a cell of 0.48 nm² by 23.5 Å. Its k-mesh is 3×3 for structures and 5×5 for energies, which are extrapolated from a Gaussian smearing of 0.2 eV, and have a dipole correction. The slab is a ferromagnet in every run, and rev-vdW-DF2's nonlocal term has its form for spin. Against rev-vdW-DF2's, lengths are +1.7% in RPBE, +1.2% in BEEF-vdW, -0.2% in r²SCAN+rVV10. A depth is measured from the surface that a ball of radius 4 Å traces as it rolls over the film's nuclei. An atom is on the face where that is negative, shallow down to 2.15 Å, and deep from there to 4.3 Å.", "search": "PET-MAD relaxed 57 starts of the atom, on the face and under it, and found 10 minima that leave the other atoms on their sites. DFT relaxed the lowest few of each zone, and also started in up to three shallow holes where PET-MAD has no minimum. A zone's state is the lowest that ended there. Any structure in which whole planes of the film had slid was set aside, even if lower, since these values are for the unfaulted film. PET-MAD then tried 26 bands between near minima, and 48 pushes of the atom. A top is the highest saddle that DFT converged on the lowest route that was found between two states, and was followed down on both sides. A route may begin at any site on the face whose depth is less than −0.8 Å, since moves along the face are taken to be easier. A lower state or route may exist, and a hop this near the face needn't have the bulk's barrier. Last, as a test, each buried state with a film atom over 0.6 Å off its clean site was shaken at random, by about 0.08 Å an atom, and relaxed again. One such shake can miss an unstable state.", "known_errors": ["Our check against measurements, mostly quoted ones, had only lone atoms in pure metals, with no halogen and only two on a lattice site. It added the interstitials' zero-point energies. For the deepest H's energy against the enthalpy of solution in the bulk, in 14 cases (H), rev-vdW-DF2 was off by a mean 0.11 eV (24% of their mean size), and by 21% in the changes between them, which met our mark. The first figure is 42% in RPBE, 52% in BEEF-vdW and 23% in r²SCAN+rVV10. For the face's state against the deepest, beside the enthalpy of segregation, in 15 cases (C, S, Si and H), rev-vdW-DF2 was off by a mean 0.29 eV (23% of their mean size), and by 56% in the changes between them, which missed our mark. The first figure is 25% in RPBE, 25% in BEEF-vdW and 30% in r²SCAN+rVV10. Those on a lattice site were off by 0.70 eV (50%) and 0.75 eV (79%), against measurements that we had marked beforehand as weak.", "For the barriers against measured ones, most of which are of diffusion in the bulk and were set beside the inner hop's, in 15 cases (C, H, N and O), rev-vdW-DF2 was off by a mean 0.24 eV (18% of their mean size), and by 34% in the changes between them, which missed our mark. The first figure is 17% in RPBE, 19% in BEEF-vdW and 19% in r²SCAN+rVV10.", "In random samples, the differences between a case's states and tops moved by a mean 0.01 eV (1% of their mean size) and at most 0.10 eV, in 174 cases, with two more k-points each way in rev-vdW-DF2. Lone atoms' formation energies then moved by a mean 0.01 eV (1% of their mean size) and at most 0.14 eV, in 171 cases. The Bader charges' grid wasn't tested.", "Our DFT code, a second code with its own datasets, differed on the energies between states and tops by a mean 0.02 eV (1% of their mean size) and at most 0.14 eV, in 122 cases, and in r²SCAN+rVV10 by a mean 0.02 eV (1% of their mean size) and at most 0.15 eV, in 122 cases. It didn't repeat the formation energies.", "On lattice sites, a larger slab moved those differences in rev-vdW-DF2 by a mean 0.11 eV (13% of their mean size) and at most 0.53 eV, in 18 cases, and the formation energies by a mean 0.09 eV (5% of their mean size) and at most 0.59 eV, in 20 cases.", "Between the atoms, a larger slab moved those differences in rev-vdW-DF2 by a mean 0.08 eV (4% of their mean size) and at most 0.37 eV, in 9 cases, and the formation energies by a mean 0.05 eV (4% of their mean size) and at most 0.20 eV, in 9 cases.", "With three times the starts, on the same potential, 1 of 119 states and 1 of 15 tops were new or over 0.05 eV lower."], "barriers": {"from the face to the shallow state": "None is given, as the shallow state fell when shaken.", "from the shallow state to the deep state": "None is given, as the shallow state fell when shaken."}, "run_times": ["rev-vdW-DF2 single points on a crystal at several volumes in VASP (2 atoms): 432 s on 16 vCPUs (AMD EPYC).", "RPBE single points on a crystal at several volumes in VASP (2 atoms): 76 s on 16 vCPUs (AMD EPYC).", "BEEF-vdW single points on a crystal at several volumes in VASP (2 atoms): 399 s on 16 vCPUs (AMD EPYC).", "r²SCAN+rVV10 single points on a crystal at several volumes in VASP (2 atoms): 214 s on 16 vCPUs (AMD EPYC).", "a search with the learned potential PET-MAD, 6 runs (54 to 55 atoms): 21 to 1,200 s each on 16 vCPUs (AMD EPYC, Intel Xeon).", "rev-vdW-DF2 relaxation of a slab in VASP, with the learned potential PET-MAD choosing the steps, 15 runs (54 to 55 atoms): 1,127 to 6,678 s each on 16 vCPUs (AMD EPYC, Intel Xeon).", "rev-vdW-DF2 single point on a slab in VASP, with Bader's charges by critic2, 8 runs (54 to 55 atoms): 1,208 to 10,235 s each on 16 vCPUs (AMD EPYC, Intel Xeon).", "RPBE, BEEF-vdW and r²SCAN+rVV10 single points on a slab in VASP, 6 runs (54 to 55 atoms): 6,927 to 13,165 s each on 16 vCPUs (AMD EPYC, Intel Xeon).", "rev-vdW-DF2 test for spin, force constants of a guest, and single point without it in VASP, 5 runs (55 atoms): 2,548 to 4,312 s each on 16 vCPUs (AMD EPYC).", "rev-vdW-DF2 search for a saddle in VASP, with the learned potential PET-MAD choosing the steps, 8 runs (55 atoms): 3,023 to 19,464 s each on 16 vCPUs (AMD EPYC, Intel Xeon).", "rev-vdW-DF2 relaxations from a saddle's two sides in VASP, with the learned potential PET-MAD choosing the steps, 2 runs (55 atoms): 4,498 to 8,976 s each on 16 vCPUs (AMD EPYC).", "rev-vdW-DF2 band between two minima in VASP, with the learned potential PET-MAD choosing the steps, 2 runs (55 atoms): 5,503 to 27,917 s each on 32 vCPUs (AMD EPYC).", "rev-vdW-DF2 relaxation of a molecule, and its single points in four functionals, in VASP, 2 runs (2 atoms): 132 to 278 s each on 16 vCPUs (AMD EPYC, Intel Xeon)."]}